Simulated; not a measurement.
{"formula": "RbEuSiS4", "space_group": "P2_12_12_1", "property": "lattice thermal conductivity", "of": {"temperature_K": 300}, "method": {"name": "the phonons' Boltzmann equation with three-phonon, four-phonon and isotope scattering but none by electrons or spins, and wave-like tunnelling between branches, on forces from r²SCAN+rVV10", "program": "The DFT code, phono3py 4.13 and FourPhonon 1.3, with our own scripts for the force constants", "known_error": "In our test on six metals, against the lattice's part in published calculations that have the electrons' scattering, three came within 15% and three were about 2 to 4 times too high, and four carbides and nitrides that we checked for their high values were 4 to 9 times too high."}, "notes": ["The crystal is taken as perfectly ordered, and any mixing of its elements on one kind of site, as in a solid solution, would usually lower the conductivity, and greatly if their masses differ widely.", "The conductivity is a mean over directions, for the perfect lattice as it is at 0 K, whether or not that survives to this temperature.", "The force constants were fitted to the forces in 70 randomly displaced supercells, without the long-range forces of Born charges, which need a gap.", "The forces are those of the ferromagnetic state that was calculated, at 0 K. Heat that the spins carry is left out, and so is their scattering of phonons. That scattering would lower the lattice's part, above all where the spins are disordered.", "The strongest bonds set the cubic forces' share, which says little of a loosely held atom.", "The carriers' medians are weighted by the heat that each mode carries, and that of the free path needn't be the product of the other two. These medians follow whichever modes still carry the heat, so more scattering can raise them.", "The carriers' speed along a direction is only its part that way, and the figures that name no direction are of the mean.", "Branches are counted from the lowest at each wavevector.", "The phonons' mesh has 189 wavevectors, and a listed mode's share of the heat is that of all its equivalent wavevectors together. The modes nearest Γ also stand for the longer waves that the mesh misses, so their shares, and those of the lowest frequencies, depend on the mesh.", "Tunnelling between branches is in the conductivity, and is left out of the shares of the heat and of the medians.", "An element's sites are numbered in the order in which the structure lists them.", "The heat capacity and the diffusivity too are the vibrations' alone.", "The supercells' electrons are smeared by 0.2 eV, which weakens any anomaly that comes from the Fermi surface.", "Wavevectors q are in the reciprocal axes of the conventional cell.", "The remaining notes are on the crystal's structure and ground state.", "r²SCAN can make the volume of a compound of divalent Eu 5% too small. It also binds trivalent Eu too weakly, by about 0.6 eV for each Eu atom beyond its usual error, in our test against measurement."], "caution": "The crystal's structure or ground state is in some doubt; see the notes after the results.", "structure": {"cell": {"a": 6.486, "b": 6.684, "c": 16.856}, "sites": [["Rb", "4a", 0.0253, 0.0064, 0.0329], ["Eu", "4a", 0.2122, 0.0327, 0.7764], ["Si", "4a", 0.2141, 0.5143, 0.1612], ["S", "4a", 0.0418, 0.0147, 0.4153], ["S", "4a", 0.0687, 0.2544, 0.6392], ["S", "4a", 0.1113, 0.7527, 0.6484], ["S", "4a", 0.1129, 0.5611, 0.2797]], "relaxed_in": "r²SCAN+rVV10", "starting_structure": "a calculated one from the Materials Project"}, "values": {"conductivity_W_per_m_K": 0.8, "conductivity_by_axis_W_per_m_K": {"a": 0.9, "b": 1.1, "c": 0.45}, "isotopically_pure_conductivity_W_per_m_K": 0.81, "conductivity_in_100_nm_grains_W_per_m_K": 0.64, "conductivity_by_axis_within_one_100_nm_grain_W_per_m_K": {"a": 0.71, "b": 0.85, "c": 0.35}, "frequency_below_which_heat_is_carried_in_100_nm_grains_cm-1": {"50%": 31, "90%": 71}, "percent_of_heat_by_the_lowest_three_branches_in_100_nm_grains": 55, "lattice_thermal_diffusivity_mm2_per_s": 0.57, "isochoric_heat_capacity_MJ_per_m3_K": 1.42, "heat_carriers": {"median_free_path_nm": 21, "median_speed_km_per_s": 1.8, "median_lifetime_ps": 11, "percent_of_heat_capacity_that_carries_half_the_heat": 0.66}, "heat_carriers_along_the_best_direction": {"median_speed_km_per_s": 1.5, "median_lifetime_ps": 9.2, "percent_of_heat_capacity_that_carries_half_the_heat": 0.48}, "heat_carriers_along_the_worst_direction": {"median_speed_km_per_s": 1.2, "median_lifetime_ps": 14, "percent_of_heat_capacity_that_carries_half_the_heat": 0.2}, "frequency_below_which_heat_is_carried_cm-1": {"50%": 29, "90%": 61}, "percent_of_heat_by_frequency_cm-1": {"0 to 20": 22, "20 to 40": 53, "40 to 60": 14, "60 to 80": 5, "80 to 100": 1, "100 to 120": 0, "over 120": 5}, "percent_of_heat_by_branch": {"1": 20, "2": 26, "3": 16, "4": 8, "5": 12, "6": 2, "7 to 84": 17}, "modes_that_carry_the_most_heat": [{"branch": 3, "at": "q = (1/9, 0, 0)", "equivalent_wavevectors": 2, "frequency_cm-1": 21, "speed_km_per_s": 3.3, "lifetime_ps": 33, "percent_of_heat": 4.6}, {"branch": 3, "at": "q = (0, 1/7, 0)", "equivalent_wavevectors": 2, "frequency_cm-1": 25, "speed_km_per_s": 3.4, "lifetime_ps": 20, "percent_of_heat": 3.9}, {"branch": 2, "at": "q = (1/9, 0, 1/3)", "equivalent_wavevectors": 4, "frequency_cm-1": 18, "speed_km_per_s": 1.9, "lifetime_ps": 32, "percent_of_heat": 3.2}, {"branch": 2, "at": "q = (1/9, 1/7, 0)", "equivalent_wavevectors": 4, "frequency_cm-1": 20, "speed_km_per_s": 2.0, "lifetime_ps": 27, "percent_of_heat": 3.0}, {"branch": 1, "at": "q = (1/9, 1/7, 1/3)", "equivalent_wavevectors": 8, "frequency_cm-1": 22, "speed_km_per_s": 1.8, "lifetime_ps": 17, "percent_of_heat": 2.8}, {"branch": 2, "at": "q = (1/9, 1/7, 1/3)", "equivalent_wavevectors": 8, "frequency_cm-1": 23, "speed_km_per_s": 1.9, "lifetime_ps": 14, "percent_of_heat": 2.6}, {"branch": 2, "at": "q = (0, 1/7, 0)", "equivalent_wavevectors": 2, "frequency_cm-1": 15, "speed_km_per_s": 2.0, "lifetime_ps": 36, "percent_of_heat": 2.6}, {"branch": 2, "at": "q = (0, 1/7, 1/3)", "equivalent_wavevectors": 4, "frequency_cm-1": 20, "speed_km_per_s": 2.0, "lifetime_ps": 22, "percent_of_heat": 2.5}], "heat_capacity_weighted_anharmonic_linewidth_percent_of_frequency": 2.6, "cubic_forces_at_classical_thermal_displacements_percent_of_harmonic": 20, "four_phonon_percent_of_heat_carrying_phonons_scattering": 12, "tunnelling_percent_of_conductivity": 11}, "ground_state": {"method": "r²SCAN+rVV10", "program": "dft", "energy_above_hull_meV_per_atom": 0, "magnetic_order": "ferromagnetic", "kind_of_order_is_decided_in_this_method": false}, "notes_on_the_results": {"notes": ["In r²SCAN+rVV10 the crystal has no gap, or one of under 0.1 eV. Heat that electrons carry, which is most of a good metal's, is left out, and so is their scattering of phonons. In our test, InAs, InSb and black phosphorus, whose calculated gaps are under 0.1 eV, came within 13% of their measured conductivities. Cu, TiC and θ-TaN came within 15% of the lattice's part in published calculations that have that scattering, but W was 4 times as high. Al was about 2 to 3.5 times as high as published even without it. TiN, HfN, TaC and NbC, which were checked for their high values, were 4 to 9 times as high as published lattice parts.", "The conductivity would be 13% higher without four-phonon scattering, and 1% lower in the relaxation-time approximation.", "Our own correction for the longest sound waves, which phono3py's mesh samples poorly, gives 15% of the conductivity.", "The grains' walls are taken to scatter every phonon. The conductivity in grains includes 0.09 W/(m K) of tunnelling, which was calculated again with the walls' scattering added to the modes' widths. The values by axis within one grain include tunnelling.", "Tunnelling isn't calculated again for the mean values without four-phonon scattering and with one isotope of each element, but is held at 0.09 W/(m K).", "By the fitted force constants, the lowest optical mode at Γ is 21 cm⁻¹, moving the atoms mostly along a, with 51% of its kinetic energy on Eu and 40% on S (10% on S1 and 10% on S4); and the lowest mode of the waves that double the cell, at q = (0, 0, 1/2), is 14 cm⁻¹, moving the atoms mostly along a, with 42% of its kinetic energy on Eu, 35% on S and 16% on Rb. Under 40 cm⁻¹ the fit can be off by tens of cm⁻¹, and can hide a weak instability. A mode can be low because its atoms are heavy, so these shares needn't show which atom is held most loosely.", "A separate calculation of its harmonic spectrum, by frozen waves, found no imaginary mode at its own wavevectors.", "The remaining notes are on the crystal's structure and ground state.", "Learned potentials relaxed some other structures of this formula and put them higher, and DFT didn't calculate them, so one may still be lower.", "Its Eu has a moment of about 6 μB, which marks it as trivalent, or nearly so. The real trivalent ion has no moment in its ground state, since its orbital moment, which is left out here, cancels its spin. r²SCAN+rVV10 also puts its one empty majority-spin 4f level at or just above the Fermi level, which closes any real gap or makes it far too narrow.", "The magnetic order is undecided, since the lowest states are too close to rank with confidence.", "r²SCAN puts europium's filled 4f states too high, which often closes a gap, and then makes its magnetic order unreliable. In that functional the crystal's electrons nearly fill whole bands, so the real one may well be a semiconductor.", "r²SCAN+rVV10 can choose the wrong magnetic order in a metal."]}, "run_times": {"this_property": ["Drawing of randomly displaced supercells: 3 s on 4 vCPUs (AMD EPYC).", "r²SCAN+rVV10 single point, 74 runs (spin-polarised): from 76 s (84 atoms, 12 k-points) to 10 min (140 atoms, 20 k-points) on 16 vCPUs, summing to 3.9 h.", "phono3py and FourPhonon, phonon Boltzmann transport with three-phonon scattering and randomly sampled four-phonon processes, after a fit of force constants to given forces (28 atoms, 189 three-phonon q-points): 10 min on 16 vCPUs (AMD EPYC).", "Together these used 66 vCPU-hours."]}}